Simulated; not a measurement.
{"material": "amorphous B₀.₉Ti₀.₁O₁.₅₅ on GaN", "family": "amorphous insulators on GaN and silicon carbide", "design": {"channel": "GaN", "host": "B", "guest": "Ti", "share": 0.1, "nitrogen": 0}, "what": "one cell of amorphous B₀.₉Ti₀.₁O₁.₅₅", "formula": "Ti5B46O79", "method": "Quenched from the melt with the learned potential PET-MAD, which also gave the vibrations, and relaxed with its cell in r²SCAN (our DFT code). The gap with vibrations is from one snapshot, so its difference from the gap at rest is noisy. A gap is at Γ. It passes over one filled level for every 20 anions, and up to as many empty ones that are spread over fewer than ten atoms. The optical permittivity is from r²SCAN in VASP.", "check_against_measurements": {"summary": "Barriers for holes were compared with 18 photoemission values from three groups, mostly of simple oxides on GaN. A change of insulator within one group's values was 0.63 eV off, against 1.03 eV for predicting no change, but among the metal oxides alone it was hardly better than predicting no change. Barriers for electrons failed the same check (1.6 eV off, no better than no change), and oxynitrides, the interface's own dipole and the other properties are unchecked.", "properties": {"barrier for holes": {"bar": "missed, with an error in a change of 0.63 eV, where 0.5 was allowed and predicting no change gives 1.03", "least_change_taken_as_resolved": "0.65 eV"}}, "failed": {"barrier for electrons": "an error in a change of 1.63 eV, against a bar of 0.50 and 1.60 for predicting no change"}}, "caveats": ["The hybrid's gaps of these glasses can miss those of real films by about 2 eV either way. Silica's is 9.9 eV against a measured 8.9 (Afanas'ev and Stesmans, 2000), and MgO's barriers on GaN are 2.3 eV for holes and 0.1 for electrons, against a measured 1.2 and 2.8 (Supardan and colleagues, 2019)."], "caution": "Some of these results are doubtful; see the notes after them.", "quench_ps": 13.8, "partly_crystallised": false, "density_g_cm3": 1.825, "optical_permittivity_zz": 2.229, "gap_ev": {"r2scan": 4.498, "hse06": 5.886, "dielectric_dependent_pbe0": 8.854, "dielectric_dependent_pbe0_with_vibrations": 8.349}, "cations": {"B": {"anions_around": 3.0, "median_bond_angstrom": 1.367}, "Ti": {"anions_around": 4.6, "median_bond_angstrom": 1.818}}, "largest_force_left_ev_angstrom": 0.052, "structure_from_learned_potential": {"lattice_angstrom": [[12.198, 0.0, 0.0], [0.0, 12.198, 0.0], [0.0, 0.0, 12.198]], "sites_fractional": [["B", 0.0968, 0.4602, 0.0717], ["Ti", 0.5133, 0.0024, 0.97], ["B", 0.3931, 0.4441, 0.2512], ["O", 0.3327, 0.3509, 0.2669], ["O", 0.2645, 0.2835, 0.6724], ["B", 0.5905, 0.8952, 0.5898], ["B", 0.8687, 0.9566, 0.5236], ["O", 0.9101, 0.3181, 0.4813], ["B", 0.2041, 0.7697, 0.3426], ["O", 0.2113, 0.1527, 0.1938], ["O", 0.0195, 0.5516, 0.5426], ["B", 0.4229, 0.0326, 0.3808], ["O", 0.6357, 0.153, 0.3003], ["O", 0.4082, 0.4847, 0.1473], ["B", 0.5813, 0.3921, 0.7526], ["O", 0.9081, 0.5885, 0.9303], ["B", 0.645, 0.7741, 0.4281], ["O", 0.5818, 0.5018, 0.7425], ["O", 0.6187, 0.0022, 0.6097], ["O", 0.0964, 0.3546, 0.286], ["O", 0.8399, 0.4281, 0.0205], ["O", 0.6085, 0.8971, 0.9204], ["Ti", 0.401, 0.2644, 0.8905], ["B", 0.328, 0.7143, 0.8363], ["B", 0.0145, 0.7865, 0.3071], ["O", 0.1934, 0.9968, 0.8541], ["O", 0.8685, 0.8853, 0.6098], ["B", 0.5515, 0.1952, 0.3609], ["O", 0.3898, 0.9237, 0.9614], ["Ti", 0.2087, 0.2995, 0.2052], ["O", 0.725, 0.3547, 0.4411], ["O", 0.8757, 0.6717, 0.4908], ["B", 0.616, 0.3785, 0.4372], ["O", 0.7689, 0.9245, 0.0285], ["O", 0.0335, 0.5245, 0.354], ["O", 0.5616, 0.8446, 0.2091], ["B", 0.4639, 0.7687, 0.6934], ["O", 0.1713, 0.3754, 0.0816], ["O", 0.2249, 0.1173, 0.0082], ["O", 0.281, 0.8312, 0.3943], ["O", 0.8318, 0.4899, 0.5302], ["O", 0.4371, 0.5001, 0.3356], ["B", 0.0662, 0.7437, 0.7859], ["B", 0.7044, 0.0651, 0.5772], ["O", 0.4991, 0.8612, 0.6427], ["O", 0.6869, 0.1622, 0.7981], ["B", 0.387, 0.4433, 0.0461], ["B", 0.8224, 0.3881, 0.4857], ["B", 0.3428, 0.8307, 0.0034], ["O", 0.0368, 0.9483, 0.6738], ["B", 0.5672, 0.6112, 0.749], ["B", 0.6871, 0.6604, 0.9119], ["B", 0.3299, 0.7507, 0.1975], ["O", 0.5306, 0.0131, 0.1176], ["O", 0.6535, 0.8322, 0.5226], ["O", 0.8705, 0.2197, 0.3167], ["O", 0.3977, 0.3335, 0.0223], ["O", 0.7409, 0.303, 0.1306], ["O", 0.9889, 0.1439, 0.4487], ["O", 0.7287, 0.7486, 0.9662], ["B", 0.2922, 0.9048, 0.4799], ["O", 0.9497, 0.9532, 0.444], ["O", 0.379, 0.4885, 0.5239], ["B", 0.0673, 0.963, 0.2167], ["B", 0.7556, 0.0328, 0.0486], ["O", 0.2198, 0.0923, 0.6657], ["O", 0.2316, 0.7224, 0.2444], ["O", 0.7195, 0.5568, 0.9418], ["B", 0.2245, 0.0884, 0.9002], ["B", 0.9597, 0.8673, 0.6737], ["O", 0.4695, 0.1386, 0.9151], ["B", 0.2475, 0.1812, 0.7177], ["B", 0.8243, 0.5243, 0.9655], ["O", 0.4665, 0.1342, 0.3977], ["O", 0.0726, 0.6542, 0.8542], ["O", 0.7057, 0.1733, 0.607], ["O", 0.3112, 0.6067, 0.804], ["O", 0.4233, 0.7106, 0.2429], ["B", 0.9095, 0.5703, 0.5214], ["O", 0.6909, 0.0966, 0.9771], ["B", 0.9231, 0.2275, 0.4161], ["O", 0.2922, 0.4108, 0.8186], ["B", 0.513, 0.9458, 0.205], ["B", 0.5117, 0.7679, 0.2776], ["O", 0.3823, 0.7843, 0.7675], ["B", 0.7082, 0.1832, 0.9055], ["Ti", 0.7596, 0.1906, 0.2266], ["O", 0.0975, 0.7592, 0.3782], ["O", 0.0831, 0.5054, 0.9713], ["B", 0.2618, 0.3889, 0.7098], ["O", 0.2659, 0.1798, 0.8349], ["O", 0.3607, 0.5181, 0.967], ["B", 0.0847, 0.5334, 0.4544], ["B", 0.268, 0.4949, 0.5391], ["O", 0.444, 0.9723, 0.2894], ["B", 0.1842, 0.0857, 0.1081], ["O", 0.2445, 0.8891, 0.5773], ["B", 0.7003, 0.8568, 0.9689], ["O", 0.2299, 0.4693, 0.6414], ["O", 0.7867, 0.0312, 0.5093], ["O", 0.1194, 0.9964, 0.1221], ["O", 0.6605, 0.3329, 0.6998], ["B", 0.4572, 0.4857, 0.4443], ["O", 0.1596, 0.7989, 0.7664], ["O", 0.5656, 0.4704, 0.4764], ["B", 0.0589, 0.4592, 0.2675], ["O", 0.7357, 0.7418, 0.3734], ["O", 0.803, 0.0786, 0.1377], ["O", 0.3086, 0.7439, 0.9425], ["O", 0.9126, 0.7437, 0.3123], ["O", 0.7469, 0.2836, 0.9351], ["B", 0.9956, 0.044, 0.3962], ["O", 0.3326, 0.8255, 0.1145], ["O", 0.1973, 0.5257, 0.4582], ["O", 0.5451, 0.7517, 0.3825], ["B", 0.7739, 0.3383, 0.0306], ["O", 0.0354, 0.8575, 0.2221], ["O", 0.0505, 0.0378, 0.2994], ["B", 0.0195, 0.5837, 0.9203], ["O", 0.5079, 0.6665, 0.6722], ["Ti", 0.181, 0.9408, 0.7052], ["O", 0.0447, 0.5002, 0.1634], ["O", 0.5474, 0.3033, 0.3898], ["B", 0.8426, 0.7182, 0.3948], ["O", 0.5013, 0.3378, 0.8101], ["O", 0.6115, 0.6746, 0.831], ["B", 0.6827, 0.2233, 0.7037], ["B", 0.318, 0.5142, 0.864], ["O", 0.3569, 0.9957, 0.4623], ["O", 0.9678, 0.7744, 0.7368]]}, "structure_after_r2scan": {"lattice_angstrom": [[12.579, -0.093, 0.104], [-0.093, 12.193, 0.053], [0.104, 0.053, 11.867]], "sites_fractional": [["B", 0.0982, 0.4534, 0.063], ["Ti", 0.5188, 0.9915, 0.9698], ["B", 0.4049, 0.4499, 0.245], ["O", 0.3329, 0.3679, 0.2695], ["O", 0.2654, 0.274, 0.6575], ["B", 0.6021, 0.8754, 0.5814], ["B", 0.8766, 0.961, 0.5218], ["O", 0.9034, 0.3377, 0.4848], ["B", 0.1737, 0.7984, 0.3171], ["O", 0.2257, 0.1621, 0.1896], ["O", 0.0253, 0.5468, 0.545], ["B", 0.4177, 0.0425, 0.3943], ["O", 0.6289, 0.169, 0.3193], ["O", 0.4199, 0.4868, 0.1362], ["B", 0.584, 0.3826, 0.7545], ["O", 0.9126, 0.5815, 0.9278], ["B", 0.6508, 0.7377, 0.431], ["O", 0.5988, 0.4917, 0.7615], ["O", 0.6289, 0.9811, 0.6104], ["O", 0.1021, 0.3582, 0.2865], ["O", 0.8402, 0.4201, 0.0178], ["O", 0.6178, 0.8937, 0.9191], ["Ti", 0.4056, 0.2516, 0.8913], ["B", 0.3235, 0.7042, 0.8264], ["B", 0.9841, 0.8212, 0.298], ["O", 0.2041, 0.9858, 0.8522], ["O", 0.876, 0.8825, 0.6044], ["B", 0.5534, 0.1984, 0.3972], ["O", 0.3998, 0.9099, 0.9524], ["Ti", 0.2159, 0.3082, 0.2068], ["O", 0.7218, 0.3715, 0.4587], ["O", 0.908, 0.6784, 0.4809], ["B", 0.6149, 0.388, 0.4629], ["O", 0.7646, 0.9263, 0.0403], ["O", 0.0389, 0.5288, 0.3497], ["O", 0.5413, 0.8592, 0.2664], ["B", 0.4683, 0.7493, 0.6891], ["O", 0.1776, 0.3776, 0.0778], ["O", 0.2489, 0.1111, 0.0028], ["O", 0.2326, 0.8816, 0.3628], ["O", 0.8346, 0.5082, 0.5389], ["O", 0.4635, 0.4975, 0.3255], ["B", 0.0671, 0.7304, 0.7731], ["B", 0.7067, 0.0521, 0.5748], ["O", 0.5109, 0.8352, 0.6295], ["O", 0.6811, 0.1539, 0.798], ["B", 0.394, 0.4398, 0.0364], ["B", 0.8187, 0.4064, 0.4949], ["B", 0.3544, 0.8161, 0.9973], ["O", 0.0324, 0.946, 0.686], ["B", 0.5776, 0.6002, 0.762], ["B", 0.697, 0.6602, 0.9193], ["B", 0.3269, 0.7575, 0.2091], ["O", 0.5334, 0.9909, 0.1195], ["O", 0.6644, 0.821, 0.5065], ["O", 0.8612, 0.2348, 0.3211], ["O", 0.3954, 0.328, 0.0219], ["O", 0.7296, 0.3039, 0.1318], ["O", 0.981, 0.1663, 0.454], ["O", 0.7372, 0.7507, 0.971], ["B", 0.2661, 0.9185, 0.4659], ["O", 0.9613, 0.9733, 0.447], ["O", 0.3788, 0.5101, 0.5087], ["B", 0.0558, 0.9951, 0.2122], ["B", 0.7474, 0.0338, 0.0608], ["O", 0.2142, 0.0849, 0.6549], ["O", 0.22, 0.742, 0.2306], ["O", 0.7286, 0.5581, 0.953], ["B", 0.2416, 0.0771, 0.8933], ["B", 0.9623, 0.8611, 0.6705], ["O", 0.477, 0.1317, 0.9211], ["B", 0.2527, 0.1715, 0.7045], ["B", 0.829, 0.5202, 0.9678], ["O", 0.4775, 0.1263, 0.4367], ["O", 0.0718, 0.6354, 0.8352], ["O", 0.6979, 0.161, 0.601], ["O", 0.2997, 0.5978, 0.7946], ["O", 0.396, 0.7301, 0.2921], ["B", 0.9214, 0.5762, 0.524], ["O", 0.6869, 0.0944, 0.9839], ["B", 0.9151, 0.2467, 0.42], ["O", 0.2958, 0.4, 0.8076], ["B", 0.4992, 0.9535, 0.2231], ["B", 0.496, 0.767, 0.3153], ["O", 0.38, 0.7708, 0.7522], ["B", 0.7032, 0.1786, 0.9069], ["Ti", 0.749, 0.1994, 0.2384], ["O", 0.0703, 0.7759, 0.3475], ["O", 0.0783, 0.4875, 0.9569], ["B", 0.2659, 0.3786, 0.6968], ["O", 0.2844, 0.165, 0.8211], ["O", 0.3706, 0.5107, 0.9512], ["B", 0.0892, 0.5367, 0.452], ["B", 0.2713, 0.5026, 0.5269], ["O", 0.4286, 0.0135, 0.2831], ["B", 0.1969, 0.0942, 0.1046], ["O", 0.2231, 0.8821, 0.5637], ["B", 0.7052, 0.8573, 0.9734], ["O", 0.2358, 0.4594, 0.6271], ["O", 0.7917, 0.0271, 0.507], ["O", 0.1191, 0.0162, 0.1183], ["O", 0.6553, 0.3224, 0.6936], ["B", 0.4656, 0.4979, 0.4407], ["O", 0.1573, 0.7904, 0.761], ["O", 0.5651, 0.4835, 0.4876], ["B", 0.0626, 0.4605, 0.2638], ["O", 0.7374, 0.6849, 0.3926], ["O", 0.7873, 0.0821, 0.1532], ["O", 0.3078, 0.7355, 0.9359], ["O", 0.8817, 0.7867, 0.3193], ["O", 0.7428, 0.2797, 0.9321], ["B", 0.9955, 0.0698, 0.3977], ["O", 0.3647, 0.8022, 0.1112], ["O", 0.1986, 0.5377, 0.4509], ["O", 0.5518, 0.71, 0.3926], ["B", 0.7692, 0.3349, 0.0291], ["O", 0.0003, 0.8995, 0.2156], ["O", 0.0479, 0.0717, 0.296], ["B", 0.0188, 0.5687, 0.9079], ["O", 0.5112, 0.6457, 0.6864], ["Ti", 0.1744, 0.9347, 0.7013], ["O", 0.0456, 0.4953, 0.155], ["O", 0.5478, 0.3015, 0.4396], ["B", 0.8424, 0.7161, 0.3997], ["O", 0.4991, 0.3292, 0.8059], ["O", 0.623, 0.6708, 0.8374], ["B", 0.6763, 0.2128, 0.6991], ["B", 0.3191, 0.5044, 0.8515], ["O", 0.3479, 0.9944, 0.4678], ["O", 0.9727, 0.761, 0.7221]]}, "notes_on_the_results": {"known_limit": "Against 12 measured cases on GaN and SiC, ten of this method's conduction edges were within about 0.8 eV, as often high as low. MgO's was about 3 eV too low, and that of an oxide of Al and Ti 1.5 eV too high. So a change in the barrier for electrons between insulators was no better than predicting none. "}, "run_times": ["r²SCAN and HSE06 on the channel's crystal in our DFT code (4 atoms): 11 s on 16 vCPUs (Intel Xeon).", "melt, quench and vibrations of the glass with PET-MAD, 6 runs (130 atoms): 2,050 to 2,421 s each on 4 vCPUs (Intel Xeon).", "r²SCAN relaxation of the glass in our DFT code, 6 runs (130 atoms): 234 to 874 s each on 16 vCPUs (AMD EPYC).", "levels of the glass in our DFT code, once with HSE06 and twice with dielectric-dependent PBE0, 6 runs (130 atoms): 256 to 439 s each on 16 vCPUs (AMD EPYC).", "melt and quench of the insulator on the channel with PET-MAD, 10 runs (307 atoms): 1,335 to 2,073 s each on 16 vCPUs (AMD EPYC, Intel Xeon).", "r²SCAN relaxation of the stack in our DFT code, 10 runs (397 atoms): 421 to 1,012 s each on 16 vCPUs (AMD EPYC, Intel Xeon)."]}